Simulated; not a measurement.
{"material": "HfO2 with N on 3.12% of the anion sites and F on 3.12% of the anion sites, stress-free", "series": ["Fluorite oxides with 2 N on anion sites and 2 F on anion sites, in a cell of 32 formula units, stress-free: the host changes", "HfO2 with n N on anion sites and n F on anion sites, in a cell of 32 formula units, stress-free: the number n changes", "HfO2 with 2 N on anion sites and 2 X on anion sites, in a cell of 32 formula units, stress-free: the element X changes"], "method": "Plane-wave PAW DFT in our DFT code, with static nuclei, in a neutral periodic cell of 32 formula units, Hf32O60N2F2. Structures were searched with the learned potential PET-MAD, which also proposed the steps, and relaxed on r²SCAN+rVV10's forces at the k-point (¼, ¼, ¼). Values in r²SCAN, PBEsol and LDA are each relaxed again in that functional, on its own lattice, and HSE06's are single points on the r²SCAN+rVV10 structures. Energies, gaps and charges are taken on four k-points that include Γ, after a search for lower electronic states, which also tries spin in the main method, and in the others if the gap is narrow. A gap is between the last filled and the first empty level there, a defect's included. The smooth cutoff is centred at 570 eV, or 510 eV in HSE06. The cell's edges are free and its angles held, but for the monoclinic phase's own. The polar phase's long axis is a, its polar and spacer layers alternate along b, and its polar axis is c. Space groups are those of the pure oxides. Each phase was tested for a plateau by relaxing its atoms further, towards 0.001 eV/Å, and then its cell if they moved, and any fall of over 0.5 meV per formula unit was kept. Coordinations are Hoppe's effective ones, with their weighted bond lengths. PET-MAD tried each compensating vacancy or guest anion on each site in turn, separately in each stress-free phase. The search for the tetragonal phase leans against forms in which Hf and Zr lose their eighth bond, and of two searches for a sevenfold phase, one that keeps it whole is preferred to one that half collapses. Two cells' levels are lined up by the mean electrostatic potential at their O atoms. There is no vibrational, surface or interface energy.", "known_errors": ["The checks against measurements give mean differences, for r²SCAN+rVV10 unless another method is named. Our marks were set beforehand. A value's is in brackets, and changes between compositions or stresses have to be within 50% of their size, with 80% going the right way.", "The polar phase's lattice constants, against measured ones of HfO2 with Ce, Y or Zr and of ZrO2: 0.6% off on 16 values (mark 1%). This met our marks.", "The HSE06 gap, against a film of Hf0.5Zr0.5O2: 6% too high on 1 value (mark 10%). This met our marks.", "The tetragonal phase's energy over the monoclinic's at 0 K, against the heats of that change in hot HfO2 and ZrO2: 28% too high on 2 values (mark 30%); the change is 98% off. This missed our marks.", "Whether the dopants with which one lab found a high remanent polarisation (Y, La, Sr, Ba, Nd, Sm and Er) favour polar over monoclinic HfO2, at 6.25%, more than those with a low one (Al, Ga, In, Mg, Co and Ni): 42 of 42 pairs go the right way. This met our marks. The order within either group wasn't tested.", "Which way HfO2's phases move with more Y, Sr, Ba, Mg or Ce, against experiment: 5 of 6 go the right way. This met our marks. The wrong one is Mg's.", "Other dopants weren't checked, nor the effects of vacancies or strain.", "VASP's r²SCAN+rVV10 differs by 6% on 23 energies (of 36 meV per formula unit on average).", "In undoped crystals, on 33 energies (of 47 meV per formula unit on average), the differences from the RPA are 6% for r²SCAN+rVV10, 33% for r²SCAN, 13% for PBEsol, 35% for LDA and 50% for HSE06.", "A doped cell's stress-free phases are searched twice, the second time harder. So a lower form may remain.", "Another quasi-random arrangement of the dopants changed 84 energies between phases by 24% on average, and 28 meV per formula unit at most."], "doubts": ["Some of these results are doubtful; see the notes after them."], "energy_over_the_polar_phase_meV_per_formula_unit": {"monoclinic (P2₁/c)": {"r²SCAN+rVV10": -51.4, "r²SCAN": -68.6, "PBEsol": -67.2, "LDA": -56.8, "HSE06": -76.9, "methods_agree_on_the_sign": "yes"}, "antipolar orthorhombic (Pbca)": {"r²SCAN+rVV10": -18.0, "r²SCAN": -14.7, "PBEsol": -15.5, "LDA": -17.1, "HSE06": -12.3, "methods_agree_on_the_sign": "yes"}, "tetragonal (P4₂/nmc)": {"r²SCAN+rVV10": 67.1, "r²SCAN": 65.5, "PBEsol": 59.6, "LDA": 57.4, "HSE06": 60.6, "methods_agree_on_the_sign": "yes"}, "non-polar orthorhombic (Pbcn)": {"r²SCAN+rVV10": 87.3, "r²SCAN": 43.5, "PBEsol": 83.8, "HSE06": 22.1, "methods_agree_on_the_sign": "yes among these, but there is no value in LDA"}}, "lowest_of_these": {"r²SCAN+rVV10": "monoclinic", "r²SCAN": "monoclinic", "PBEsol": "monoclinic", "LDA": "monoclinic", "HSE06": "monoclinic"}, "changes": {"from": "HfO2, stress-free", "the monoclinic (P2₁/c) phase's energy over the polar phase's, in meV per formula unit": {"r²SCAN+rVV10": -7.2, "r²SCAN": -6.9, "PBEsol": -6.4, "LDA": -7.2, "HSE06": -7.6, "methods_agree_on_the_sign": "yes"}, "the antipolar orthorhombic (Pbca) phase's energy over the polar phase's, in meV per formula unit": {"r²SCAN+rVV10": 1.8, "r²SCAN": 1.3, "PBEsol": 1.2, "LDA": 1.5, "HSE06": 1.1, "methods_agree_on_the_sign": "too close to tell"}, "the tetragonal (P4₂/nmc) phase's energy over the polar phase's, in meV per formula unit": {"r²SCAN+rVV10": -14.2, "r²SCAN": -17.2, "PBEsol": -15.7, "LDA": -10.9, "HSE06": -16.6, "methods_agree_on_the_sign": "yes"}, "the non-polar orthorhombic (Pbcn) phase's energy over the polar phase's, in meV per formula unit": {"r²SCAN+rVV10": 21.4, "r²SCAN": 23.1, "PBEsol": 21.2, "HSE06": 26.2, "methods_agree_on_the_sign": "yes among these, but there is no value in LDA"}, "the polar phase's gap, in eV": {"r²SCAN+rVV10": -0.37, "r²SCAN": -0.34, "PBEsol": -0.28, "LDA": -0.32, "HSE06": -0.48, "methods_agree_on_the_sign": "yes"}, "the polar phase's last filled and first empty levels, in eV": {"HSE06": [0.42, -0.06]}}, "phases": {"polar orthorhombic (Pca2₁)": {"search": "PET-MAD relaxed 251 starts, of which 251 kept this phase, and r²SCAN+rVV10 refined 13.", "r²SCAN+rVV10": {"a_b_c_A": [5.232, 5.026, 5.06], "volume_per_cation_site_A3": 33.26, "by_element": {"Hf": {"coordination": 6.8, "bond_A": 2.134, "bader_charge_e": 2.72}, "N": {"coordination": 4.0, "bond_A": 2.117, "bader_charge_e": -1.74}, "O": {"coordination": 3.4, "bond_A": 2.131, "bader_charge_e": -1.37}, "F": {"coordination": 2.9, "bond_A": 2.23, "bader_charge_e": -0.82}}, "mean_anion_shifts_from_fluorite_A": {"tetragonal_along_a": 0.347, "polar_along_c": 0.281, "antipolar_along_c": 0.281}, "rms_shift_from_the_pure_phase_A": 0.06}, "r²SCAN": {"a_b_c_A": [5.248, 5.037, 5.075]}, "PBEsol": {"a_b_c_A": [5.229, 5.025, 5.058]}, "LDA": {"a_b_c_A": [5.182, 4.984, 5.014]}, "gap_eV": {"r²SCAN+rVV10": 4.61, "r²SCAN": 4.64, "PBEsol": 4.1, "LDA": 4.05, "HSE06": 5.66}, "lowest_sites_found": [{"what": "N", "bonded_sites": ["Hf", "Hf", "Hf", "Hf"]}, {"what": "F", "bonded_sites": ["Hf", "Hf", "Hf"]}, {"what": "F", "bonded_sites": ["Hf", "Hf", "Hf"]}, {"what": "N", "bonded_sites": ["Hf", "Hf", "Hf", "Hf"]}]}, "monoclinic (P2₁/c)": {"search": "PET-MAD relaxed 251 starts, of which 251 kept this phase, and r²SCAN+rVV10 refined 16.", "r²SCAN+rVV10": {"a_b_c_A": [5.277, 5.108, 5.178], "angles_deg": [90.0, 90.0, 99.5], "volume_per_cation_site_A3": 34.42, "by_element": {"Hf": {"coordination": 6.7, "bond_A": 2.128, "bader_charge_e": 2.71}, "O": {"coordination": 3.4, "bond_A": 2.128, "bader_charge_e": -1.36}, "N": {"coordination": 3.9, "bond_A": 2.12, "bader_charge_e": -1.75}, "F": {"coordination": 2.9, "bond_A": 2.206, "bader_charge_e": -0.81}}}, "r²SCAN": {"a_b_c_A": [5.302, 5.129, 5.179], "angles_deg": [90.0, 90.0, 99.6]}, "PBEsol": {"a_b_c_A": [5.281, 5.112, 5.174], "angles_deg": [90.0, 90.0, 99.8]}, "LDA": {"a_b_c_A": [5.229, 5.065, 5.137], "angles_deg": [90.0, 90.0, 99.7]}, "gap_eV": {"r²SCAN+rVV10": 4.33, "r²SCAN": 4.38, "PBEsol": 3.81, "LDA": 3.74, "HSE06": 5.36}, "last_filled_and_first_empty_levels'_shifts_from_the_polar_phase_eV": {"HSE06": [0.0, -0.31]}, "lowest_sites_found": [{"what": "N", "bonded_sites": ["Hf", "Hf", "Hf", "Hf"]}, {"what": "N", "bonded_sites": ["Hf", "Hf", "Hf", "Hf"]}, {"what": "F", "bonded_sites": ["Hf", "Hf", "Hf"]}, {"what": "F", "bonded_sites": ["Hf", "Hf", "Hf"]}]}, "antipolar orthorhombic (Pbca)": {"search": "PET-MAD relaxed 251 starts, of which 251 kept this phase, and r²SCAN+rVV10 refined 11.", "r²SCAN+rVV10": {"a_b_c_A": [5.22, 5.001, 5.065], "volume_per_cation_site_A3": 33.05, "by_element": {"Hf": {"coordination": 6.8, "bond_A": 2.136, "bader_charge_e": 2.72}, "O": {"coordination": 3.5, "bond_A": 2.133, "bader_charge_e": -1.37}, "F": {"coordination": 2.9, "bond_A": 2.238, "bader_charge_e": -0.82}, "N": {"coordination": 4.0, "bond_A": 2.111, "bader_charge_e": -1.73}}}, "r²SCAN": {"a_b_c_A": [5.23, 5.015, 5.079]}, "PBEsol": {"a_b_c_A": [5.218, 5.0, 5.063]}, "LDA": {"a_b_c_A": [5.176, 4.958, 5.018]}, "gap_eV": {"r²SCAN+rVV10": 4.35, "r²SCAN": 4.37, "PBEsol": 3.83, "LDA": 3.78, "HSE06": 5.4}, "last_filled_and_first_empty_levels'_shifts_from_the_polar_phase_eV": {"HSE06": [0.07, -0.19]}, "lowest_sites_found": [{"what": "F", "bonded_sites": ["Hf", "Hf", "Hf"]}, {"what": "N", "bonded_sites": ["Hf", "Hf", "Hf", "Hf"]}, {"what": "N", "bonded_sites": ["Hf", "Hf", "Hf", "Hf"]}, {"what": "F", "bonded_sites": ["Hf", "Hf", "Hf"]}]}, "tetragonal (P4₂/nmc)": {"search": "PET-MAD relaxed 355 starts, of which 262 kept this phase, and r²SCAN+rVV10 refined 18.", "r²SCAN+rVV10": {"a_b_c_A": [5.188, 5.083, 5.055], "volume_per_cation_site_A3": 33.33, "by_element": {"Hf": {"coordination": 6.7, "bond_A": 2.137, "bader_charge_e": 2.73}, "O": {"coordination": 3.4, "bond_A": 2.136, "bader_charge_e": -1.37}, "N": {"coordination": 4.0, "bond_A": 2.129, "bader_charge_e": -1.76}, "F": {"coordination": 2.7, "bond_A": 2.208, "bader_charge_e": -0.81}}, "rms_shift_from_the_pure_phase_A": 0.3, "share_of_Hf_and_Zr_with_eight_bonds_of_those_that_vacancies_allow": 0.47}, "r²SCAN": {"a_b_c_A": [5.211, 5.097, 5.068]}, "PBEsol": {"a_b_c_A": [5.182, 5.085, 5.054]}, "LDA": {"a_b_c_A": [5.124, 5.041, 5.012]}, "gap_eV": {"r²SCAN+rVV10": 4.5, "r²SCAN": 4.54, "PBEsol": 4.0, "LDA": 3.94, "HSE06": 5.55}, "last_filled_and_first_empty_levels'_shifts_from_the_polar_phase_eV": {"HSE06": [0.08, -0.03]}, "lowest_sites_found": [{"what": "N", "bonded_sites": ["Hf", "Hf", "Hf", "Hf"]}, {"what": "F", "bonded_sites": ["Hf", "Hf", "Hf", "Hf"]}, {"what": "F", "bonded_sites": ["Hf", "Hf", "Hf", "Hf"]}, {"what": "N", "bonded_sites": ["Hf", "Hf", "Hf", "Hf"]}]}, "non-polar orthorhombic (Pbcn)": {"search": "PET-MAD relaxed 251 starts, of which 251 kept this phase, and r²SCAN+rVV10 refined 18.", "r²SCAN+rVV10": {"a_b_c_A": [5.688, 4.925, 5.203], "volume_per_cation_site_A3": 36.44, "by_element": {"Hf": {"coordination": 5.8, "bond_A": 2.082, "bader_charge_e": 2.73}, "O": {"coordination": 2.9, "bond_A": 2.081, "bader_charge_e": -1.37}, "N": {"coordination": 3.0, "bond_A": 2.038, "bader_charge_e": -1.73}, "F": {"coordination": 2.9, "bond_A": 2.255, "bader_charge_e": -0.82}}}, "r²SCAN": {"a_b_c_A": [5.733, 4.919, 5.229]}, "PBEsol": {"a_b_c_A": [5.69, 4.928, 5.2]}, "gap_eV": {"r²SCAN+rVV10": 4.57, "r²SCAN": 4.51, "PBEsol": 4.06, "HSE06": 5.54}, "last_filled_and_first_empty_levels'_shifts_from_the_polar_phase_eV": {"HSE06": [0.21, 0.08]}, "lowest_sites_found": [{"what": "N", "bonded_sites": ["Hf", "Hf", "Hf"]}, {"what": "F", "bonded_sites": ["Hf", "Hf", "Hf"]}, {"what": "N", "bonded_sites": ["Hf", "Hf", "Hf"]}, {"what": "F", "bonded_sites": ["Hf", "Hf", "Hf"]}]}}, "r²SCAN+rVV10_structure_of_the_polar_phase": {"cell_A": [[10.464, 0.0, 0.0], [0.0, 10.051, 0.0], [0.0, 0.0, 10.119]], "fractional_positions": {"Hf": "0.0171 0.0174 0.9906; 0.0161 0.0095 0.4998; 0.9908 0.2310 0.2372; 0.9826 0.2441 0.7468; 0.0165 0.5072 0.9993; 0.0198 0.5223 0.5030; 0.9741 0.7245 0.2558; 0.9837 0.7454 0.7547; 0.2400 0.0152 0.2516; 0.2345 0.0101 0.7479; 0.2630 0.2384 0.0033; 0.2655 0.2447 0.5005; 0.2332 0.5087 0.2498; 0.2337 0.5089 0.7514; 0.2651 0.7418 0.9997; 0.2681 0.7441 0.4986; 0.5163 0.0086 0.0005; 0.5154 0.0067 0.5012; 0.4855 0.2438 0.2506; 0.4822 0.2430 0.7528; 0.5162 0.5084 0.0001; 0.5170 0.5091 0.5003; 0.4835 0.7396 0.2484; 0.4837 0.7407 0.7505; 0.7339 0.0058 0.2510; 0.7333 0.0070 0.7509; 0.7649 0.2417 0.0015; 0.7583 0.2357 0.5020; 0.7366 0.5080 0.2507; 0.7345 0.5095 0.7504; 0.7661 0.7412 0.0005; 0.7688 0.7378 0.4987", "N": "0.1315 0.1352 0.1226; 0.8709 0.5983 0.3779", "O": "0.1153 0.1477 0.3766; 0.1329 0.1468 0.6232; 0.1171 0.1470 0.8677; 0.0654 0.4105 0.1820; 0.1795 0.4121 0.4306; 0.0661 0.4125 0.6809; 0.1839 0.4098 0.9313; 0.1299 0.6450 0.1257; 0.1227 0.6508 0.3764; 0.1336 0.6482 0.6256; 0.1168 0.6436 0.8755; 0.1832 0.9132 0.4299; 0.0659 0.9130 0.6801; 0.1805 0.9085 0.9275; 0.3879 0.1072 0.1271; 0.3665 0.1083 0.3765; 0.3830 0.1065 0.6257; 0.3655 0.1040 0.8769; 0.3166 0.3403 0.1827; 0.4331 0.3413 0.4311; 0.3158 0.3407 0.6808; 0.4341 0.3402 0.9305; 0.3815 0.6056 0.1244; 0.3675 0.6050 0.3747; 0.3836 0.6058 0.6246; 0.3665 0.6059 0.8748; 0.3128 0.8417 0.1788; 0.4331 0.8410 0.4275; 0.3173 0.8409 0.6792; 0.4330 0.8396 0.9307; 0.6343 0.1440 0.1269; 0.6145 0.1421 0.3766; 0.6321 0.1439 0.6263; 0.6162 0.1450 0.8760; 0.5663 0.4099 0.1784; 0.6840 0.4047 0.4295; 0.5667 0.4096 0.6807; 0.6843 0.4103 0.9302; 0.6320 0.6456 0.1253; 0.6154 0.6434 0.3750; 0.6343 0.6439 0.6250; 0.6166 0.6446 0.8749; 0.5666 0.9092 0.1803; 0.6836 0.9100 0.4315; 0.5658 0.9100 0.6810; 0.6836 0.9107 0.9305; 0.8803 0.0972 0.1215; 0.8669 0.1129 0.3725; 0.8820 0.1066 0.6230; 0.8669 0.1073 0.8724; 0.8191 0.3361 0.1820; 0.8165 0.3418 0.6756; 0.9335 0.3384 0.9299; 0.8790 0.6003 0.1210; 0.8852 0.6089 0.6312; 0.8666 0.6056 0.8761; 0.8182 0.8372 0.1813; 0.9321 0.8448 0.4265; 0.8173 0.8412 0.6817; 0.9337 0.8398 0.9340", "F": "0.0643 0.9028 0.1832; 0.9387 0.3371 0.4398"}}, "notes_on_the_results": {"doubts": ["The cell that is listed as tetragonal is so only on average. It has distorted with the cell's own period, and only 47% of the Hf and Zr that could have eight bonds keep them. An undistorted tetragonal phase would lie higher.", "In LDA, the Pbcn phase relaxed to a structure nearer to the polar phase. It ended 0.06 Å rms from the pure polar phase, with 0 atoms over 0.7 Å from its sites, and 2% of the way to another variant of it."]}, "run_times": ["one phase's search with PET-MAD, and its r²SCAN+rVV10 relaxations in our DFT code, 10 runs (96 atoms): 728 to 5,071 s each on 8 vCPUs (AMD EPYC, AMD EPYC 9755, Intel Xeon).", "tighter r²SCAN+rVV10 relaxations of the phases in our DFT code, 5 runs (96 atoms): 64 to 87 s each on 8 vCPUs (AMD EPYC 9755).", "r²SCAN+rVV10 single points in our DFT code, with a search for lower electronic states and Bader charges (96 atoms): 2,628 s on 8 vCPUs (AMD EPYC 9755).", "the phases, bands and saddle relaxed again in r²SCAN, in our DFT code, with steps from PET-MAD (96 atoms): 2,027 s on 8 vCPUs (AMD EPYC 9755).", "tighter r²SCAN relaxations of the phases in our DFT code (96 atoms): 380 s on 8 vCPUs (AMD EPYC 9755).", "r²SCAN single points in our DFT code, with a search for lower electronic states (96 atoms): 1,040 s on 8 vCPUs (AMD EPYC 9755).", "the phases, bands and saddle relaxed again in PBEsol, in our DFT code, with steps from PET-MAD (96 atoms): 1,809 s on 8 vCPUs (AMD EPYC 9755).", "tighter PBEsol relaxations of the phases in our DFT code (96 atoms): 257 s on 8 vCPUs (AMD EPYC 9755).", "PBEsol single points in our DFT code, with a search for lower electronic states (96 atoms): 236 s on 8 vCPUs (AMD EPYC 9755).", "the phases, bands and saddle relaxed again in LDA, in our DFT code, with steps from PET-MAD (96 atoms): 2,914 s on 8 vCPUs (AMD EPYC 9755).", "tighter LDA relaxations of the phases in our DFT code (96 atoms): 230 s on 8 vCPUs (AMD EPYC 9755).", "LDA single points in our DFT code, with a search for lower electronic states (96 atoms): 233 s on 8 vCPUs (AMD EPYC 9755).", "HSE06 single points in our DFT code, with a search for lower electronic states, 2 runs (96 atoms): 82 to 86 s each on one H100.", "r²SCAN+rVV10 single points in our DFT code, with a search for lower electronic states (96 atoms): 275 s on 8 vCPUs (AMD EPYC 9755)."]}